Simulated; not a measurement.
{"formula": "SrZnO2", "space_group": "Pna2_1", "property": "Seebeck coefficient against doping and temperature", "of": {"carriers": "electrons"}, "method": {"name": "Boltzmann equation at a constant relaxation time, on HSE06's bands with spin–orbit coupling, as our own script fitted them to its levels and r²SCAN's", "program": "The DFT code and BoltzTraP2 26.3.1", "known_error": "In our only tests with gaps over 1 eV in r²SCAN, on three oxides and TiCoSb, whose gaps reach 2.2 eV, it fell short of all 14 measured coefficients, typically by a third."}, "notes": ["BoltzTraP2 interpolated the bands from 109 k-points that symmetry leaves distinct, and misses further points near the edges by about 2 meV.", "Each mass is that of one parabolic band with as many electrons and the same conductivity or Seebeck coefficient.", "The values without an axis are for grains of all orientations side by side.", "While one sign of carrier conducts, the coefficient depends on how the relaxation time changes with energy, and not on its length. The second set of values has scattering in proportion to the density of states, which in doped crystals missed measurements by more, nearly always falling short, and sometimes had the wrong sign.", "The highest power factor is sought among the dopings of 10¹⁷ to 10²¹ per cm³ that give the coefficient the carriers' own sign, and leave the Fermi level within 0.5 eV of the gap.", "Doping only moves the Fermi level in the static crystal's bands, which is crude at 10²¹ per cm³. Phonon drag and polarons are left out, and whether the crystal can be so doped or so heated isn't calculated.", "The remaining notes are on the crystal's structure and ground state.", "The gap of an oxide of Zn, Cd, In or tetravalent Sn in r²SCAN is often half the real one."], "caution": "Some of these results are doubtful; see the notes after them.", "structure": {"cell": {"a": 6.274, "b": 7.218, "c": 5.542}, "sites": [["Sr", "4a", 0.1265, 0.1138, 0], ["Zn", "4a", 0.0728, 0.6309, 0.013], ["O", "4a", 0.0185, 0.5996, 0.3608], ["O", "4a", 0.1132, 0.1506, 0.4434]], "relaxed_in": "r²SCAN", "starting_structure": "a calculated one from the Alexandria database"}, "values": {"net_doping_per_cm3": [1e+18, 1e+19, 1e+20, 1e+21], "seebeck_coefficient_microvolt_per_K": {"300 K": [-364, -177, -52, null], "600 K": [-454, -260, -97, null], "900 K": [-507, -312, -135, null]}, "seebeck_coefficient_with_scattering_by_density_of_states_microvolt_per_K": {"300 K": [-315, -137, -32, null], "600 K": [-405, -214, -65, null], "900 K": [-458, -263, -95, null]}, "seebeck_coefficient_by_axis_microvolt_per_K": {"a": {"300 K": [-364, -178, -52, null], "600 K": [-454, -260, -97, null], "900 K": [-508, -312, -135, null]}, "b": {"300 K": [-364, -177, -52, null], "600 K": [-454, -260, -98, null], "900 K": [-508, -312, -135, null]}, "c": {"300 K": [-364, -178, -51, null], "600 K": [-454, -260, -97, null], "900 K": [-507, -311, -134, null]}}, "conductivity_over_relaxation_time_1e18_per_ohm_m_s": {"300 K": [0.076, 0.76, 7.2, null], "600 K": [0.074, 0.74, 7.1, null], "900 K": [0.072, 0.72, 7.0, null]}, "conductivity_over_relaxation_time_by_axis_1e18_per_ohm_m_s": {"a": {"300 K": [0.083, 0.83, 7.9, null], "600 K": [0.081, 0.81, 7.8, null], "900 K": [0.079, 0.79, 7.6, null]}, "b": {"300 K": [0.074, 0.74, 7.0, null], "600 K": [0.072, 0.72, 6.9, null], "900 K": [0.071, 0.7, 6.8, null]}, "c": {"300 K": [0.071, 0.7, 6.6, null], "600 K": [0.069, 0.69, 6.6, null], "900 K": [0.067, 0.67, 6.4, null]}}, "fermi_level_above_the_conduction_band_bottom_eV": {"300 K": [-0.04, 0.03, 0.21, null], "600 K": [-0.14, -0.01, 0.19, null], "900 K": [-0.26, -0.08, 0.18, null]}, "conductivity_mass_in_electron_masses": {"300 K": [0.37, 0.37, 0.39, null], "600 K": [0.38, 0.38, 0.4, null], "900 K": [0.39, 0.39, 0.4, null]}, "seebeck_mass_in_electron_masses": {"300 K": [0.36, 0.37, 0.37, null], "600 K": [0.37, 0.37, 0.38, null], "900 K": [0.37, 0.37, 0.38, null]}, "highest_power_factor_over_relaxation_time_1e10_W_per_m_K2_s": {"300 K": 2.5, "600 K": 7.0, "900 K": 13}, "doping_at_that_power_factor_per_cm3": {"300 K": 2e+19, "600 K": 6e+19, "900 K": 1e+20}, "seebeck_coefficient_at_that_power_factor_microvolt_per_K": {"300 K": -130, "600 K": -132, "900 K": -135}, "gap_of_these_bands_eV": 3.62}, "ground_state": {"method": "r²SCAN", "program": "dft", "energy_above_hull_meV_per_atom": 87, "magnetic_order": "none"}, "notes_on_the_results": {"notes": ["The bands are r²SCAN's, corrected by a fit to HSE06's own levels at 38 k-points. Near the edges the fit misses a point that is left out of it by about 3 meV, on average.", "The bands have a gap of 3.62 eV, against a gap of 2.50 eV in r²SCAN with spin–orbit coupling.", "Within 0.3 eV of their bottom, the conduction bands have minima at Γ (one valley).", "A null Seebeck coefficient at one doping is where the Fermi level would lie over 0.5 eV beyond the gap, which wasn't calculated.", "The remaining notes are on the crystal's structure and ground state.", "The crystal lies 87 meV per atom above another structure of this formula, a measured one (COD 1540012) in space group Pnma."]}, "run_times": {"this_property": ["r²SCAN+SOC single point with band energies, 5 runs (16 atoms, 36 k-points): from 13 s (bands at 8 k-points) to 47 s (bands at 65 k-points) on 16 vCPUs, summing to 2.2 min.", "Gaussian-process model of a hybrid's correction to the bands, 3 runs: 1 to 2 s each on 4 vCPUs (Intel Xeon), summing to 4 s.", "HSE06+SOC single point with band energies, 3 runs (16 atoms, 3×3×3 k-mesh, light settings): from 2.0 min (bands at 12 k-points) to 3.0 min (bands at 9 k-points) on 16 vCPUs (AMD EPYC), summing to 7.6 min.", "BoltzTraP2, band interpolation and Boltzmann transport (16 atoms, 30 bands, 109 irreducible k-points): 7 s on 4 vCPUs (Intel Xeon).", "BoltzTraP2, band interpolation and search for valleys (16 atoms, 30 bands, 109 irreducible k-points): 3 s on 4 vCPUs (Intel Xeon).", "Together these used 2.6 vCPU-hours."]}}